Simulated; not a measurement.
{"formula": "Tl2BiP2S7", "space_group": "C2/c", "property": "relaxed structure and ground state", "method": {"name": "r²SCAN-L", "program": "VASP 6.6.1", "in_general": "The crystal is relaxed with density functional theory in VASP, a plane-wave PAW code, using r²SCAN-L, a meta-GGA functional that takes the density's Laplacian in place of the orbitals' kinetic energy, with spin. DFT starts from a learned potential's guess (PET-MAD or PET-OMat) where that lies near the starting structure, and from the starting structure too where the guess goes far. A few collinear magnetic orders are tried wherever a moment survives, and the relaxation keeps the starting symmetry unless such an order lowers it. All this is at 0 K, for perfectly ordered crystals, without zero-point energy, spin–orbit coupling, a Hubbard U or long-range dispersion forces. VASP gives the energies, forces and stresses, and our own optimiser moves the atoms and the cell, with the stress corrected for the finite cutoff. With moments it converges badly in VASP at these settings. In our tests on 16 small magnets a tenth of its runs failed, and only four crystals had a result after four or more hours on 16 CPUs. Four elements that it doesn't take here converged in it to energies that seem too low by over 0.1 eV per atom, and a compound could do the same.", "caveats": ["Spin–orbit coupling, which is left out, may narrow this gap. In our tests on 266 insulators with bismuth, pooled over methods from PBE and r²SCAN to hybrids and G₀W₀, it took 0.45 eV off the gap in the median, and up to 1.7.", "In our tests this functional took one or more elements, which it isn't run on, to energies that seem too low by over 0.1 eV per atom. A compound could do the same."]}, "structure": {"cell": {"a": 23.33, "b": 6.758, "c": 18.836, "beta": 120.57}, "sites": [["Tl", "8f", 0.0077, 0.0378, 0.3811], ["Tl", "8f", 0.179, 0.4964, 0.5267], ["Bi", "8f", 0.1626, 0.4436, 0.7457], ["P", "8f", 0.0491, 0.4706, 0.8089], ["P", "8f", 0.1636, 0.0106, 0.1365], ["S", "8f", 0.0285, 0.4732, 0.8992], ["S", "8f", 0.097, 0.2195, 0.8055], ["S", "8f", 0.1004, 0.2237, 0.5857], ["S", "8f", 0.1003, 0.2907, 0.3041], ["S", "8f", 0.1075, 0.2605, 0.1035], ["S", "8f", 0.2169, 0.0306, 0.7629], ["S", "8f", 0.2304, 0.0185, 0.0955]], "relaxed_in": "r²SCAN-L", "starting_structure": "a measured one from the Crystallography Open Database", "before_relaxation": {"space_group": "C2/c", "cell": {"a": 22.964, "b": 6.694, "c": 18.472, "beta": 121.2}, "sites": [["Tl", "8f", 0.011, 0.0234, 0.3864], ["Tl", "8f", 0.1819, 0.4988, 0.5269], ["Bi", "8f", 0.1605, 0.4558, 0.7454], ["P", "8f", 0.0488, 0.4824, 0.8112], ["P", "8f", 0.1624, 0.0021, 0.1348], ["S", "8f", 0.0242, 0.4837, 0.8996], ["S", "8f", 0.0985, 0.2295, 0.8104], ["S", "8f", 0.0986, 0.2356, 0.5827], ["S", "8f", 0.1015, 0.2754, 0.3088], ["S", "8f", 0.1048, 0.252, 0.0982], ["S", "8f", 0.2168, 0.0349, 0.7642], ["S", "8f", 0.2305, 0.0085, 0.0931]]}}, "values": {"volume_Å3_per_atom": 26.64, "density_g_per_cm3": 4.7, "formation_energy_eV_per_atom": -0.468, "band_gap_eV": 2.25, "least_direct_gap_eV": 2.3, "magnetic_order": "none"}, "measured": ["Measured at 175 K: a = 22.964 Å, b = 6.694 Å, c = 18.472 Å and β = 121.20° (McGuire et al., Chemistry of Materials, 2005; COD 4000519). The relaxed volume is 5.3% larger. In the measured cell, the relaxed fractional coordinates put every atom within 0.13 Å of its measured place."], "notes_on_the_results": {"notes": ["Relaxed Tl₂BiP₂S₇: space group C2/c, 48 atoms in the primitive cell, 26.64 Å³ per atom, 4.70 g/cm³", "Neighbours: Tl1 has 9 S at 3.22 to 3.59 Å [1 more S at 4.14 Å]. Tl2 has 6 S at 3.09 to 3.69 Å [2 more S at 3.84 to 3.88 Å]. Bi has 7 S at 2.76 to 3.05 Å. P1 has 3 S (1 at 1.99, 1 at 2.04 and 1 at 2.05 Å) and 1 P at 2.24 Å. P2 has 4 S at 2.03 to 2.07 Å. S1 has 1 P at 1.99 Å and 3 Tl (1 at 3.09, 1 at 3.33 and 1 at 3.48 Å). S2, S4 and S5 have 1 P at 2.03 to 2.05 Å, 1 Bi at 2.77 to 3.05 Å and 2 Tl at 3.17 to 3.59 Å. S3 has 1 P at 2.04 Å, 1 Bi at 2.99 Å and 3 Tl (1 at 3.17, 1 at 3.39 and 1 at 3.55 Å). S6 has 1 P at 2.07 Å, 2 Bi at 2.96 and 3.01 Å and 1 Tl at 3.44 Å. S7 has 1 P at 2.06 Å, 1 Bi at 2.76 Å (P–S–Bi 92°) and 2 Tl at 3.51 and 3.69 Å. The shortest Bi–P distance is 3.42 Å and Tl–P 3.66 Å.", "DFT ends in this structure both from the starting structure and from a learned potential's guess.", "Formation energy: −0.468 eV per atom, from hcp Tl (space group P6_3/mmc), rhombohedral Bi (space group R-3m), black P (space group Cmce; measured enthalpies usually start from red P or else from white P, which lies higher) and orthorhombic S₈ (space group Fddd).", "Magnetism: no moments survive from a start with parallel spins.", "Band gap (r²SCAN-L): 2.25 eV, indirect, from the zone-boundary point k = (0.5, 0.5, 0) to a point near k = (0.33, 0, −0.5). The least direct gap is 2.30 eV, at a point near k = (0.34, 0, −0.57). Spin–orbit coupling, which is left out, may narrow this gap. In our tests on 266 insulators with bismuth, pooled over methods from PBE and r²SCAN to hybrids and G₀W₀, it took 0.45 eV off the gap in the median, and up to 1.7. Here k is in the reciprocal axes of the conventional cell."]}, "run_times": {"this_calculation": ["The learned potential PET-MAD, first guess at the structure, which DFT may not use (48 atoms): 35 s on 4 vCPUs (AMD EPYC).", "VASP, r²SCAN-L single point, 2 runs (48 atoms, 5 k-points, spin-polarised, light settings): 12 to 21 min each on 16 vCPUs.", "The learned potential PET-OMat, finite-difference Hessian to precondition DFT's relaxation, 3 runs (48 atoms): 16 to 17 s each on 4 vCPUs, summing to 50 s.", "VASP, r²SCAN-L relaxation, 2 runs (48 atoms, 4 steps): 27 min (3 k-points) and 43 min (5 k-points) on 16 vCPUs.", "VASP, r²SCAN-L relaxation (48 atoms, 24 k-points, 3 steps): 85 min on 32 vCPUs (AMD EPYC).", "VASP, r²SCAN-L single point with band energies (48 atoms, 10 k-points, bands at 71 k-points): 73 min on 32 vCPUs (AMD EPYC).", "Together these used 112 vCPU-hours."]}}